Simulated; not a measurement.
{"formula": "Sr2GaWO6", "space_group": "P2_1/c", "property": "surface energy and band edges", "of": {"face": "(0 1 1)", "terminations": ["half a plane of Ga, with SrO2 at 1.10 Å beneath it as cut", "half a plane of Ga, with SrO2 at 1.10 Å beneath it as cut"]}, "method": {"name": "r²SCAN+U (U = 3 eV on W) on a slab, with HSE06 for the band edges that are marked so", "program": "dft", "known_error": "Magnets with a gap are untested, and on ten faces of other crystals ionisation energies were on average 0.8 eV too low in r²SCAN and 0.4 eV off in HSE06, and up to 1.7 and 1.1 too low. No slab in those tests had a U."}, "notes": ["The slab was started in the crystal's magnetic order, and no other was tried at the face.", "The moments are sizes, for each element's outermost atoms, however deep those lie. Each is within a sphere whose radius is about 0.4 of its atom's shortest bond, so a change in that bond at the face changes the value by that alone.", "The cut leaves half of one plane on each side, and a face that ends in a whole plane can have very different values.", "The cut breaks 22.3 Sr–O (2.66 to 2.95 Å) and 11.2 Ga–O (1.94 to 2.03 Å) bonds per nm², for the two new faces together.", "The slab's two sides end in the same planes, but their atoms may lie differently, so its energy and stress are their means, and any pair of numbers has one for each.", "The slab is bare and stoichiometric. A learned potential (PET-OMat) chose its cut and starting positions, from which r²SCAN+U relaxed it, with its middle held. A reconstruction may have been missed.", "The values leave out spin–orbit coupling.", "The remaining notes are on the crystal's structure and ground state.", "The gap in r²SCAN+U may be too narrow, but a U on Mo or W can also open a gap in a crystal that is really a metal.", "The magnetic orders were compared without spin–orbit coupling, which is strong on W, and can change which is lowest.", "r²SCAN+U can choose the wrong magnetic order, or give one to a crystal that really has none.", "A U can give moments to a compound with one d electron that really has none, as it does the metal SrVO₃, and VO₂, whose ions really pair."], "caution": "Some of these results are doubtful; see the notes after them.", "values": {"mean_surface_energy_J_per_m2": 0.67, "ionisation_energy_eV": [3.95, 3.98], "electron_affinity_eV": [2.59, 2.62], "ionisation_energy_hse06_eV": [3.75, 3.78], "electron_affinity_hse06_eV": [2.33, 2.36], "mean_tensile_surface_stress_averaged_over_directions_N_per_m": 0.2, "outer_atoms_move_out_from_slab_middle_A": [{"Ga": 0.05}, {"Ga": 0.06}], "moment_within_spheres_of_topmost_atoms_μB": [{"W": 0.0}, {"W": 0.0}], "their_moment_within_spheres_in_the_crystal_μB": [{"W": 0.43}, {"W": 0.43}]}, "structure": {"cell": {"a": 5.571, "b": 5.535, "c": 9.654, "beta": 125.16}, "sites": [["Sr", "4e", 0.2486, 0.0017, 0.7494], ["Ga", "2a", 0, 0, 0], ["W", "2d", 0.5, 0, 0.5], ["O", "4e", 0.2196, 0.2514, 0.4756], ["O", "4e", 0.2403, 0.7547, 0.4801], ["O", "4e", 0.2905, -0.001, 0.2475]], "relaxed_in": "r²SCAN+U (U = 3 eV on W)", "starting_structure": "a calculated one from the Alexandria database", "slab": {"atoms": 100, "thickness_A": 22.7, "surface_cell": {"a": 5.57, "b": 9.64, "gamma": 89.9}}}, "ground_state": {"method": "r²SCAN+U", "program": "dft", "energy_above_hull_meV_per_atom": 28, "magnetic_order": "ferromagnetic"}, "notes_on_the_results": {"notes": ["In HSE06 the crystal and the slab may have their open shells in different states, so its band edges are less sure.", "In the slab's middle, the orbitals that have a U started from the crystal's own filling. Near its faces they went on from a thinner slab's, which had started from that too. The free atoms were slightly shaken. Some or all of the outer W ions ended in another filling than the crystal's. The outer ions' other fillings weren't searched, and one may lie lower.", "The remaining notes are on the crystal's structure and ground state.", "The lowest calculated mixture of competing phases rests on the fitted energy of W, with which that metal's compounds are usually off by 0.1 eV for each of its atoms, and seldom by over 0.3. Alloys and other metal-rich compounds of W are left out in r²SCAN+U, and one of them might lower the mixture."]}, "run_times": {"this_property": ["The learned potential PET-OMat, first guess at the structure, which DFT may not use (20 atoms): 12 s on 4 vCPUs (AMD EPYC).", "The learned potential PET-OMat, screening and relaxations of candidate slabs, 3 runs (at most 96 atoms): from 83 s (1 face) to 8.5 min (14 faces) on 16 vCPUs, summing to 12 min.", "r²SCAN+U relaxation in a fixed cell, 9 runs (spin-polarised): from 64 s (20 atoms, 72 k-points, 7 steps) to 13 min (100 atoms, 6 k-points, cell with vacuum, 9 steps) on 16 vCPUs (Intel Xeon), summing to 40 min.", "r²SCAN+U single point, 13 runs (spin-polarised): from 13 s (20 atoms, 72 k-points) to 10 min (100 atoms, 12 k-points, cell with vacuum) on 16 vCPUs, summing to 34 min.", "r²SCAN+U single point with band energies, 3 runs (100 atoms, 12 k-points, bands at 22 k-points, spin-polarised, cell with vacuum): 8.5 to 13 min each on 16 vCPUs (Intel Xeon), summing to 31 min.", "r²SCAN+U single point with band energies (20 atoms, 36 k-points, bands at 1 k-point, spin-polarised): 23 s on 4 vCPUs (Intel Xeon).", "HSE06 single point with band energies, 2 runs (20 atoms, 36 k-points, bands at 4 k-points, spin-polarised): 72 s to 1.7 min each on 16 vCPUs (Intel Xeon).", "PBEsol+U single point, 2 runs (20 atoms, 12 k-points, spin-polarised): 8 to 9 s each on 4 vCPUs (AMD EPYC).", "PBEsol+U search for the lowest filling of the orbitals (20 atoms, 12 k-points, spin-polarised, light settings): 2.0 min on 4 vCPUs (AMD EPYC).", "HSE06 single point, 3 runs (60 atoms, 6 k-points, spin-polarised, cell with vacuum): 67 to 75 min each on 16 vCPUs (Intel Xeon), summing to 3.5 h.", "Together these used 88 vCPU-hours.", "These runs were for 3 cuts of its faces together."]}}